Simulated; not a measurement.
{"material": "amorphous Hf₄₄Sc₄₄Y₁₂ oxide", "nominal_atomic_percent": {"Hf": 16.18, "O": 63.24, "Sc": 16.18, "Y": 4.41}, "how_its_cells_were_made": "The learned potential PET-MAD-S 1.6 cooled 6 melts of about 99 atoms (starting temperature 3800 to 4500 K) at 96 to 280 K/ps, with its pressure corrected to DFT's, to 45% of their starting temperature, and then to 300 K in a few ps. VASP, in r²SCAN+rVV10 without spin, then relaxed each glass's atoms and volume at 0 K. Springs kept the hot anions from pairing. So fast a quench leaves more disorder than a real glass has, and the composition may really crystallise or unmix.", "cell": "Number 1 of 6. One cell's values scatter about the glass's.", "atoms_in_the_cell": {"Hf": 16, "O": 62, "Sc": 16, "Y": 4}, "structure": {"method": "A learned potential's quench, last relaxed in r²SCAN+rVV10 by our DFT code.", "cubic_cell_side_angstrom": 10.778, "positions_angstrom": {"Hf": [[0.19, 9.93, 0.76], [7.4, 8.9, 6.75], [2.6, 9.52, 3.2], [4.15, 6.15, 3.53], [6.88, 2.41, 9.26], [7.23, 6.46, 4.62], [7.45, 0.77, 4.76], [1.56, 10.57, 6.04], [1.97, 3.75, 3.98], [9.41, 4.04, 6.14], [0.65, 6.67, 2.43], [7.24, 9.07, 9.86], [2.21, 0.47, 9.31], [4.56, 2.91, 1.06], [7.76, 5.99, 8.5], [3.28, 5.89, 0.73]], "O": [[5.67, 5.01, 4.53], [8.33, 8.11, 5.12], [7.2, 7.13, 2.72], [6.54, 0.42, 9.76], [8.39, 2.05, 3.33], [3.79, 9.85, 9.62], [0.57, 0.3, 7.88], [9.9, 0.38, 1.92], [0.5, 8.84, 6.24], [6.3, 9.43, 0.85], [0.09, 6.93, 4.37], [6.83, 6.98, 10.12], [0.3, 3.85, 10.56], [5.68, 1.87, 7.62], [8.4, 7.92, 8.35], [8.17, 4.68, 4.66], [0.68, 2.71, 2.79], [0.67, 7.01, 8.46], [5.43, 3.44, 10.05], [4.74, 4.6, 7.31], [2.3, 5.24, 2.59], [2.62, 2.33, 8.56], [1.85, 4.72, 7.81], [7.39, 4.0, 7.92], [5.92, 2.22, 4.67], [3.05, 5.49, 5.09], [6.0, 8.98, 8.23], [10.36, 3.06, 7.69], [3.2, 10.61, 4.85], [6.03, 1.95, 1.93], [2.94, 3.96, 0.16], [7.46, 4.52, 1.62], [0.82, 1.01, 10.72], [5.3, 7.54, 4.51], [2.61, 7.63, 3.5], [10.65, 8.53, 2.25], [6.68, 6.73, 6.69], [2.97, 2.63, 5.34], [0.51, 4.24, 5.37], [8.29, 2.41, 10.67], [9.03, 5.34, 9.86], [0.52, 1.52, 5.63], [3.3, 2.6, 2.71], [8.57, 10.31, 7.66], [8.25, 2.28, 6.12], [3.52, 1.36, 0.2], [4.47, 10.24, 2.73], [9.48, 5.66, 7.23], [3.07, 10.7, 7.4], [9.13, 9.6, 10.5], [9.27, 10.76, 5.11], [6.25, 10.39, 6.0], [2.27, 9.93, 1.31], [10.13, 5.38, 1.98], [1.14, 9.4, 9.76], [1.7, 6.99, 0.57], [0.86, 10.26, 3.99], [7.26, 10.3, 3.22], [4.61, 7.24, 1.68], [4.86, 4.82, 1.91], [3.86, 6.1, 9.65], [3.13, 7.48, 7.05]], "Sc": [[10.36, 1.23, 3.65], [9.26, 4.17, 0.67], [3.58, 4.13, 8.88], [6.97, 3.51, 3.23], [4.32, 10.38, 0.67], [9.69, 1.09, 6.99], [6.0, 8.85, 2.82], [6.04, 3.41, 6.4], [0.07, 5.0, 8.91], [4.58, 6.36, 6.42], [4.14, 1.44, 4.13], [6.46, 6.15, 1.15], [5.05, 10.73, 7.85], [10.14, 8.8, 4.36], [1.43, 2.66, 0.83], [1.54, 2.91, 6.96]], "Y": [[10.34, 8.96, 8.37], [2.64, 7.86, 9.13], [7.82, 0.68, 1.29], [1.26, 6.52, 6.25]]}}, "density": {"method": "The volume that VASP's r²SCAN+rVV10 gave after the learned potential's quench.", "known_error": "It was 4% from the measured density (root mean square) in 45 oxide glasses and dense films.", "g_per_cm3": 6.53}, "thermal_conductivity": {"method": "Calculated by the harmonic theory of Allen and Feldman, in r²SCAN+rVV10 without spin, by our plane-wave PAW DFT code. That relaxed the cell's atoms again at its volume, to 0.003 eV/Å, and found its force constants by perturbation theory, at 500 eV and Γ. They were interpolated to 4×4×4 wavevectors, with the long-ranged forces of the Born charges. A mode's diffusivity sums its couplings to the others by the heat flux, and we gave that sum's delta function a Gaussian's standard deviation of 1.2 meV, which is four spacings of the lower half of the modes. The modes have Bose–Einstein statistics, and the structure is frozen at every temperature. Anharmonicity, the long free paths of sound waves, any electrons' heat and a film's interfaces are left out.", "known_error": "It usually reads low, and it failed its check on films. For about 55 bulk oxide glasses at room temperature, it gave a median 0.8 of the measured value, and 0.65 to 1.1 for eight in ten. About a quarter of those were measured as diffusivities, which we multiplied by our own heat capacities. For 19 oxide and nitride films the median was 0.8 too, but that range was 0.5 to 1.6, and it predicted the changes between one laboratory's films no better than assuming none. In–Zn and In–Ga–Zn oxides read 0.45 to 0.75, and no oxide of Hf or Zr could be checked. Other temperatures are nearly unchecked, and the cold values can be much lower still, as Si₃N₄'s was at 100 K.", "at_300_k_w_per_m_k": 0.867, "along_x_y_and_z_at_300_k_w_per_m_k": [0.803, 0.871, 0.926], "by_temperature_w_per_m_k": {"100 K": 0.41, "150 K": 0.586, "200 K": 0.714, "250 K": 0.804, "300 K": 0.867, "400 K": 0.943, "500 K": 0.985, "600 K": 1.01}}, "dielectric_response": {"method": "Perturbation theory in r²SCAN+rVV10 by our DFT code, on a shifted 2×2×2 mesh, with the ions' part from the harmonic modes at Γ. One soft mode can dominate that part in a cell.", "known_error": "These weren't themselves checked against measurements. In 356 oxide cells both constants were a median 2% above those of a method in VASP, whose static constant erred by about 25% against measured oxides. That one was 1.6 to 1.8 times too high for five of nine films with much La or Zr, and only 0.4 to 0.6 of the four highest measured constants, those of Nb₂O₅, SrTa₂O₆, LaLuO₃ and a bismuth borate.", "electronic_dielectric_constant": 4.19, "static_dielectric_constant": 18.5, "mean_born_charges_e": {"Hf": 4.79, "O": -2.46, "Sc": 3.78, "Y": 3.81}}, "notes_on_the_results": {"remarks": ["2 of the 6 melts showed Bragg peaks at first, and ended amorphous only when cooled again, faster."]}, "run_times": ["r²SCAN+rVV10 relaxation, perturbation theory with a field and Allen–Feldman sums in our DFT code (98 atoms): 669 s on 16 vCPUs (AMD EPYC)."]}